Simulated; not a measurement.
{"formula": "Ni2GeF8", "space_group": "C2/m", "property": "magnetic ordering temperature, exchange couplings and magnons", "method": {"name": "r²SCAN+U (U = 2.4 eV on Ni) fit to collinear orders' energies, with a classical Monte Carlo", "program": "The DFT code and UppASD 6.0.2", "known_error": "On oxides and fluorides with a U it was mostly too low, and came within a quarter of the measured ordering temperature for 7 of 9 in our first test but only 1 of 11 in a second, where it gave 0.1 to 2 times the measured one, and it was far too high for a ferromagnetic iodide."}, "notes": ["These values belong to the calculated collinear order, which may well not be the real one, and another order would have others.", "The couplings are from the energies of collinear orders, with the relaxed crystal held. 16 runs were made, in cells of up to 22 atoms. The k-meshes have 36 to 80 points.", "The model leaves out anisotropy, which can hold a collinear order against a small gain.", "The Curie–Weiss temperature is much rougher than an ordering temperature, and can have the wrong sign where couplings compete.", "A coupling's neighbours are the number of such pairs that an atom of its first site has, on average.", "With the same couplings, quantum spins S would have mean-field and Curie–Weiss temperatures (S + 1)/S times as large as these classical ones.", "With a U the couplings and magnons may still be too strong. Classical spins order too low, which can hide that in the temperature.", "The remaining notes are on the crystal's structure and ground state.", "In our tests on five chlorides and bromides, the gap in r²SCAN with a U was up to 1.5 eV too narrow. We have tested no fluoride, whose gap may be several eV too narrow.", "r²SCAN+U can choose the wrong magnetic order, or give one to a crystal that really has none."], "caution": "Some of these results are doubtful; see the notes after them.", "structure": {"cell": {"a": 8.889, "b": 6.568, "c": 4.193, "beta": 89.7}, "sites": [["Ni", "4i", 0.3803, 0, 0.2429], ["Ge", "2a", 0, 0, 0], ["F", "4i", 0.1585, 0, 0.2634], ["F", "4i", 0.3976, 0, 0.7434], ["F", "8j", 0.0971, 0.1942, 0.7741]], "relaxed_in": "r²SCAN+U (U = 2.4 eV on Ni)", "starting_structure": "a calculated one from the Alexandria database"}, "values": {"neel_temperature_K": 18, "mean_field_temperature_K": 64, "curie_weiss_temperature_K": -59, "model_keeps_the_order": false, "magnon_bandwidth_meV": null, "mean_spins_with_what_they_induce_μB": {"Ni": 2.0}, "chief_couplings": [{"pair": "Ni–Ni", "distance_Å": 2.94, "neighbours": 1, "spins": "parallel", "J_meV": 1.07}, {"pair": "Ni–Ni", "distance_Å": 3.04, "neighbours": 1, "spins": "opposed", "J_meV": 0.99}, {"pair": "Ni–Ni", "distance_Å": 4.19, "neighbours": 2, "spins": "opposed", "J_meV": -7.77}, {"pair": "Ni–Ni", "distance_Å": 4.51, "neighbours": 2, "spins": "half opposed", "J_meV": -0.04}, {"pair": "Ni–Ni", "distance_Å": 5.53, "neighbours": 4, "spins": "half opposed", "J_meV": -0.19}, {"pair": "Ni–Ni", "distance_Å": 6.57, "neighbours": 2, "spins": "opposed", "J_meV": -0.46}]}, "ground_state": {"method": "r²SCAN+U", "program": "dft", "energy_above_hull_meV_per_atom": 74, "magnetic_order": "antiferromagnetic"}, "notes_on_the_results": {"notes": ["They are fitted to E = −Σ J e·e over pairs of unit vectors, so a positive J favours parallel spins. There are 7 couplings, out to 6.6 Å, which take in those of longer bonds. Of the couplings, 1 is too small to tell from none, and taken as none. The fit has no separate term for one bond within that reach, at 6.57 Å, so its coupling is either missing or taken in by others. The fit misses the energies by 0.02 meV per spin, where those energies span 18 meV per spin.", "All of one atom's couplings add up to: Ni +16.5 meV. In such a sum each counts as positive where it favours this order. In the model, parallel spins lie 16 meV per spin above this order, with the structure held.", "Cooled in UppASD, the model ends in a spiral or canted state, 0.04 meV per spin below this order. That gain is 0.5% of the cooled state's energy. In that state the Ni–Ni pairs at 5.53 Å that are parallel in this order have a mean cosine of −0.22, and the Ni–Ni pairs at 5.53 Å that are opposed in this order have a mean cosine of −0.31.", "In a classical Monte Carlo (UppASD) the cooled state orders at 18 K, against 64 K in mean field. That state isn't the collinear order that was calculated, but is nearly level with it and has no net moment either, so its temperatures are taken for the crystal's."]}, "run_times": {"this_property": ["r²SCAN+U single point, 5 runs (22 atoms, spin-polarised): from 7 s (36 k-points) to 12 s (40 k-points) on 16 vCPUs (AMD EPYC), summing to 46 s.", "r²SCAN+U single point, 11 runs (spin-polarised): from 14 s (22 atoms, 45 k-points) to 26 s (22 atoms, 48 k-points) on 4 vCPUs (AMD EPYC), summing to 3.2 min.", "UppASD, classical Heisenberg Monte Carlo temperature scan with the model's ground state (4 spins and 24 couplings per cell, supercells of some thousands of spins): 14 s on 16 vCPUs (Intel Xeon).", "Together these used 29 vCPU-minutes."]}}